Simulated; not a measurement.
{"formula": "Pt0.857Hf0.143Se2", "space_group": "P-3m1", "property": "random alloy", "of": {"alloy": "Pt1-xHfxSe2", "x": 0.143}, "method": {"name": "r²SCAN+rVV10 on a special quasirandom cell of 63 atoms, at 0 K and without the entropy of mixing; the gap is HSE06's without spin–orbit coupling, from that cell's highest filled level to its lowest empty one", "program": "The DFT code, and icet 4.0 for the arrangement", "known_error": "In our tests on nine compounds of Pd, Pt or Ir without moments, none an oxide, fluoride or chloride, HSE06 missed the measured gap by 0.3 eV on average, either way."}, "notes": ["The gap is that of one small arrangement, whose outermost levels may lie on a few atoms, so it can differ in a larger cell.", "In our tests two codes' mixing energies differed by up to 1.3 meV per atom, which here would be 0.03 eV in the interaction parameter.", "Spin–orbit coupling is left out, which may narrow the gap.", "The cell holds only 3 Hf atoms, so it is a rough stand-in for a random alloy.", "The distances are means over each shared site's 6 nearest atoms.", "The formation energy is relative to fcc Pt, hcp Hf and trigonal Se.", "Our list of phases has no other structure of this formula, so none was compared."], "caution": "Some of these results are doubtful; see the notes after them.", "structure": {"cell": {"a": 3.685, "c": 5.734}, "sites": [[{"Pt": 0.857, "Hf": 0.143}, "1a", 0, 0, 0], ["Se", "2d", "1/3", "2/3", 0.2404]], "relaxed_in": "r²SCAN+rVV10", "starting_structure": "one between the relaxed PtSe2 and HfSe2, both begun in the structure of PtSe2, which is a measured one from the Crystallography Open Database"}, "values": {"band_gap_eV": 0.74, "mixing_energy_meV_per_atom": 30.6, "interaction_parameter_eV_per_shared_site": 0.751, "formation_energy_eV_per_atom": -0.569, "net_spin_moment_μB_per_atom": 0.0, "density_g_per_cm3": 8.64, "volume_Å3_per_atom": 22.48, "volume_above_vegards_law_percent": 3.4, "mean_nearest_neighbour_distances_Å": {"Pt–Se": 2.52, "Hf–Se": 2.67}}, "ground_state": {"method": "r²SCAN+rVV10", "program": "dft", "energy_above_hull_meV_per_atom": 31}, "notes_on_the_results": {"notes": ["Neither end member was found to have moments, and the cell was started with parallel spins on Pt. Another cell, which was started without spin, gave a mixing energy of 30.7 meV per atom, at x = 0.143. No other start was tried, so a lower state may exist.", "The cell ended with next to no moment.", "The structure is the supercell's average, in PtSe2's symmetry, and the atoms lie up to 0.28 Å from its sites. A learned potential took the relaxation's first steps, and DFT finished it."]}, "run_times": {"this_property": ["r²SCAN+rVV10 single point, 8 runs (3 atoms): from 4 s (700 k-points, light settings) to 9 s (144 k-points, spin-polarised) on 4 vCPUs, summing to 52 s.", "r²SCAN+rVV10 single point, 2 runs (63 atoms, 80 k-points): 5.8 to 6.2 min each on 16 vCPUs (AMD EPYC).", "r²SCAN+rVV10 relaxation, 7 runs (3 atoms): from 6 s (144 k-points, 5 steps) to 38 s (3,888 k-points, 6 steps) on 4 vCPUs, summing to 1.8 min.", "r²SCAN+rVV10 relaxation, 3 runs (63 atoms, 36 k-points, 4 steps): from 4.2 min to 8.1 min (spin-polarised) on 16 vCPUs (AMD EPYC), summing to 20 min.", "r²SCAN+rVV10 single point with band energies, 6 runs (3 atoms): from 6 s (864 k-points, bands at 14 k-points) to 18 s (864 k-points, bands at 1,251 k-points) on 4 vCPUs, summing to 62 s.", "r²SCAN+rVV10 single point with band energies, 3 runs (63 atoms, 18 k-points): from 4.5 min (bands at 44 k-points) to 8.3 min (bands at 97 k-points) on 16 vCPUs (AMD EPYC), summing to 18 min.", "r²SCAN+rVV10 single point with density of states (3 atoms, 2,673 k-points): 13 s on 4 vCPUs (Intel Xeon 6975P-C).", "r²SCAN+rVV10+SOC single point with density of states (3 atoms, 2,673 k-points): 25 s on 4 vCPUs (Intel Xeon 6975P-C).", "r²SCAN+rVV10+SOC single point with band energies (3 atoms, 2,673 k-points, bands at 11 k-points): 55 s on 4 vCPUs (Intel Xeon Platinum 8259CL).", "The learned potential PET-MAD, first guess at the structure, which DFT may not use (3 atoms): 10 s on 4 vCPUs (AMD EPYC).", "The learned potential PET-OMat, relaxations of the shaken end members, with the choice of their supercell (63 atoms): 27 s on 4 vCPUs (Intel Xeon).", "icet and the learned potential PET-OMat, search for a special quasirandom structure, and its relaxation to start DFT from (63 atoms): 67 s on 4 vCPUs (Intel Xeon).", "r²SCAN+rVV10 relaxation, unconverged, 2 runs (63 atoms, 36 k-points, 6 steps): 7.7 min and 13 min (spin-polarised) on 16 vCPUs (AMD EPYC).", "HSE06 single point with band energies (63 atoms, 4 k-points, bands at 3 k-points): 7.4 min on 32 vCPUs (AMD EPYC).", "HSE06 single point (63 atoms, 4 k-points): 19 min on 32 vCPUs (AMD EPYC).", "Together these used 34 vCPU-hours.", "Of these, the runs added for a random alloy's supercell (methods run: r²SCAN+rVV10, a learned potential, HSE06) used 33 vCPU-hours.", "A calculation may also rest on runs that weren't added for it.", "Its runs, timed or not, include those on its pure end members."]}}